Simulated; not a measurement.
{"formula": "Ta2O5", "space_group": "Cmcm", "property": "phonon spectrum", "method": {"name": "harmonic phonons by finite displacements in r²SCAN", "program": "The DFT code for the forces and phonopy 4.13 for the interpolation, with our own scripts for the force constants and sums", "known_error": "In our tests of r²SCAN on insulators without moments, the highest optical frequency at Γ, without any longitudinal shift, was typically 1.3% from the measured one (91 crystals) and the entropy at 298 K 1.2% (62), with nine in ten within about 6 and 4%, but one soft polar mode was 30% too low."}, "notes": ["The force constants are from frozen waves at 6 distinct wavevectors, on a superlattice that is at least 7 Å across.", "The LO–TO splitting is from Born charges and ε∞ found by perturbation theory with r²SCAN.", "The optical frequencies at Γ are without the shift of the longitudinal modes.", "The sums over the modes are given whether or not the crystal survives to each temperature, and leave out anharmonicity and thermal expansion.", "An instability between the calculated wavevectors could be missed, as could a weak one to a uniform strain.", "The Debye temperature is that of a Debye spectrum with the same mean frequency, and can lie far from the usual one, which rests on the sound waves.", "The dispersion's lines are in the reciprocal axes of the conventional cell, and run from Γ up to the wave that doubles the primitive cell. A point with * is interpolated, which is least sure for the lowest branches, and can make a real mode imaginary. At ζ = 0 the longitudinal modes have their shift for that direction. On a superlattice under 10 Å across, a low mode with * can be off by half or more, as one was in our test of HfVGe. Here the interpolation may well make the lowest modes too soft.", "Wavevectors q are in the reciprocal axes of the conventional cell. After ≡ comes the shortest equivalent one.", "The values leave out spin–orbit coupling.", "The remaining notes are on the crystal's structure and ground state.", "In a wide-gap oxide of Ti, V, Nb, Ta, Mo or W, the gap in r²SCAN is typically 0 to 15% below the measured edge of absorption, by our tests."], "caution": "Some of these results are doubtful; see the notes after them.", "values": {"has_imaginary_modes": false, "highest_frequency_cm-1": 931, "optical_frequencies_at_gamma_cm-1": [40, 43, 91, 98, 123, 134, 135, 166, 175, 196, 197, 235, 259, 262, 270, 275, 281, 286, 308, 331, 354, 415, 440, 440, 484, 489, 528, 533, 538, 552, 592, 663, 685, 687, 764, 779, 796, 857, 904], "highest_longitudinal_frequency_at_gamma_cm-1": 931, "frequencies_at_zone_boundary_cm-1": {"q = (0, 0, 1/2)": [24, 24, 28, 28, 71, 71, 96, 96, 149, 149, 164, 164, 196, 196, 250, 250, 271, 271, 284, 284, 309, 309, 344, 344, 429, 429, 487, 487, 530, 530, 544, 544, 585, 585, 686, 686, 761, 761, 783, 783, 919, 919], "q = (1, 0, 1/2) ≡ (0, 1, 1/2)": [50, 50, 64, 64, 103, 103, 122, 122, 129, 129, 162, 162, 181, 181, 256, 256, 261, 261, 280, 280, 282, 282, 411, 411, 422, 422, 475, 475, 532, 532, 535, 535, 549, 549, 685, 685, 725, 725, 785, 785, 905, 905], "q = (1, 0, 0) ≡ (0, 1, 0)": [56, 58, 63, 64, 97, 99, 105, 106, 139, 140, 158, 178, 185, 187, 242, 243, 266, 275, 276, 281, 283, 285, 401, 410, 418, 427, 473, 476, 528, 530, 535, 542, 547, 555, 656, 683, 686, 764, 788, 820, 877, 915], "q = (1/2, 1/2, 0)": [72, 81, 91, 101, 123, 137, 145, 154, 160, 170, 175, 180, 183, 192, 260, 269, 281, 315, 327, 347, 361, 375, 377, 385, 399, 399, 406, 419, 421, 494, 528, 544, 628, 643, 676, 693, 762, 773, 845, 875, 894, 912], "q = (1/2, 1/2, 1/2)": [72, 72, 102, 102, 131, 131, 152, 152, 162, 162, 174, 174, 187, 187, 264, 264, 297, 297, 337, 337, 368, 368, 392, 392, 398, 398, 405, 405, 463, 463, 536, 536, 636, 636, 685, 685, 768, 768, 856, 856, 908, 908]}, "dispersion_cm-1": {"(ζ, 0, 0)": {"ζ = 0": [0, 0, 0, 40, 43, 91, 98, 123, 134, 135, 166, 175, 196, 197, 259, 262, 265, 270, 275, 281, 308, 315, 331, 354, 415, 440, 440, 484, 489, 528, 538, 552, 592, 663, 685, 687, 764, 779, 796, 829, 857, 904], "ζ = 1/2*": [69, 86, 97, 99, 126, 142, 143, 158, 159, 161, 177, 179, 185, 189, 255, 269, 289, 322, 325, 354, 355, 355, 380, 382, 402, 407, 411, 415, 420, 493, 528, 545, 630, 641, 675, 693, 762, 774, 846, 875, 896, 911], "ζ = 1": [56, 58, 63, 64, 97, 99, 105, 106, 139, 140, 158, 178, 185, 187, 242, 243, 266, 275, 276, 281, 283, 285, 401, 410, 418, 427, 473, 476, 528, 530, 535, 542, 547, 555, 656, 683, 686, 764, 788, 820, 877, 915]}, "(0, ζ, 0)": {"ζ = 0": [0, 0, 0, 40, 43, 91, 98, 123, 135, 136, 166, 175, 196, 197, 235, 259, 262, 270, 275, 281, 286, 319, 354, 415, 439, 440, 484, 489, 501, 528, 533, 538, 552, 595, 663, 685, 687, 764, 779, 857, 879, 904], "ζ = 1/2*": [34, 40, 52, 63, 73, 95, 103, 120, 127, 133, 162, 178, 192, 192, 239, 249, 264, 269, 281, 284, 284, 305, 368, 411, 433, 433, 479, 482, 512, 529, 535, 539, 550, 576, 662, 684, 687, 764, 785, 835, 878, 910], "ζ = 1": [56, 58, 63, 64, 97, 99, 105, 106, 139, 140, 158, 178, 185, 187, 242, 243, 266, 275, 276, 281, 283, 285, 401, 410, 418, 427, 473, 476, 528, 530, 535, 542, 547, 555, 656, 683, 686, 764, 788, 820, 877, 915]}, "(0, 0, ζ)": {"ζ = 0": [0, 0, 0, 41, 43, 91, 98, 123, 134, 135, 166, 175, 196, 197, 235, 262, 270, 275, 281, 286, 308, 309, 331, 361, 415, 440, 484, 489, 528, 533, 538, 552, 576, 592, 685, 687, 753, 764, 779, 796, 904, 931], "ζ = 1/4*": [11, 15, 35, 37, 39, 93, 98, 102, 139, 150, 160, 173, 196, 196, 240, 259, 270, 274, 282, 285, 309, 309, 334, 356, 420, 437, 485, 488, 528, 533, 539, 549, 579, 590, 685, 687, 755, 764, 780, 791, 909, 928], "ζ = 1/2": [24, 24, 28, 28, 71, 71, 96, 96, 149, 149, 164, 164, 196, 196, 250, 250, 271, 271, 284, 284, 309, 309, 344, 344, 429, 429, 487, 487, 530, 530, 544, 544, 585, 585, 686, 686, 761, 761, 783, 783, 919, 919]}}, "density_of_states": {"bin_width_cm-1": 50, "percent_of_modes": [2, 8, 9, 15, 3, 8, 6, 7, 9, 3, 6, 2, 3, 5, 1, 5, 2, 2, 3]}, "mean_frequency_cm-1": 387, "mean_frequency_by_element_cm-1": {"Ta": 183, "O": 469}, "debye_temperature_of_the_mean_frequency_K": 742, "widest_gap_cm-1": 0, "zero_point_energy_meV_per_atom": 71.9, "vibrational_free_energy_meV_per_atom": {"50 K": 72, "100 K": 70, "200 K": 60, "298 K": 43, "600 K": -43, "1000 K": -212}, "vibrational_entropy_J_per_K_mol_atoms": {"50 K": 1.7, "100 K": 5.5, "200 K": 13.2, "298 K": 19.8, "600 K": 34.3, "1000 K": 46.3}, "isochoric_heat_capacity_J_per_K_mol_atoms": {"50 K": 3.3, "100 K": 8.0, "200 K": 14.5, "298 K": 18.3, "600 K": 22.7, "1000 K": 24.1}, "isochoric_specific_heat_at_298_K_J_per_g_K": 0.29, "mean_on_site_force_constant_N_per_m": {"Ta": 566, "O": 259}, "rms_displacement_along_one_axis_at_298_K_Å": null, "rms_displacement_along_one_axis_at_0_K_Å": null, "rms_displacement_by_axis_at_298_K_Å": null}, "measured": ["Measured on Ta2O5 (phase not stated): heat capacity 135 J/(mol K) (300 K, crystalline material).", "Measured on Ta2O5 (phase not stated): heat capacity 135 J/(mol K), or 19.3 J/(K·mol of atoms) (300 K, crystalline material).", "Measured on Ta2O5 (phase not stated): standard entropy 143.2 J/(mol K), or 20.46 J/(K·mol of atoms) (298 K).", "Measured on Ta2O5 (β): standard entropy 143.1 J/(mol K) (298 K).", "Measured on Ta2O5 (phase not stated): standard entropy 34.2 cal/(mol K), or 20.4 J/(K·mol of atoms) (298 K)."], "structure": {"cell": {"a": 3.805, "b": 10.021, "c": 10.308}, "sites": [["Ta", "8f", 0, 0.1319, 0.0731], ["O", "4c", 0, 0.1904, 0.25], ["O", "8f", 0, 0.0465, 0.6108], ["O", "8f", 0, 0.3206, 0.5438]], "relaxed_in": "r²SCAN", "starting_structure": "a calculated one from the Alexandria database"}, "ground_state": {"method": "r²SCAN", "program": "dft", "energy_above_hull_meV_per_atom": 79, "magnetic_order": "none"}, "notes_on_the_results": {"notes": ["No mode is imaginary at the wavevectors that were calculated. Between them the interpolation dips to 22i cm⁻¹ in a few modes, which is probably its own error. Calculated directly at q = (1/8, 1/8, 0), where it gave 21i, the lowest mode is 21 cm⁻¹.", "The zone's boundary is listed only where a wave doubles the cell. The softest mode there has 82% of its kinetic energy on Ta and 18% on O, and moves the atoms mostly along a. O moves furthest.", "The spectrum has no gap wider than 6 cm⁻¹.", "The displacements are unsettled and may be far off, and the sums at 50 to 200 K are less sure than the rest, since they rest on the longest waves, which the interpolation makes too soft.", "The remaining notes are on the crystal's structure and ground state.", "The crystal lies 79 meV per atom above another structure of this formula, one built by analogy with a form of Nb₂O₅, in space group C2/c.", "Another structure of this formula, one from the Materials Project in space group C2/m, lies 65 meV per atom below the crystal."]}, "run_times": {"this_property": ["r²SCAN single point, 16 runs (14 atoms): from 11 s to 20 s (both of those: 64 k-points) on 4 vCPUs (AMD EPYC), summing to 3.8 min.", "r²SCAN single point, 54 runs: from 8 s (28 atoms, 32 k-points) to 69 s (112 atoms, 15 k-points) on 16 vCPUs, summing to 19 min.", "r²SCAN DFPT permittivity and Born charges with their ground state (14 atoms, 48 k-points, further k-points of its own for the field's response): 16 s on 16 vCPUs (AMD EPYC).", "phonopy, phonon spectrum and thermal properties from given force constants (14 atoms): 9 s on 4 vCPUs (Intel Xeon).", "phonopy, phonon density of states from given force constants (14 atoms): 4 s on 4 vCPUs (Intel Xeon).", "phonopy, phonon dispersion from given force constants (14 atoms): 2 s on 4 vCPUs (Intel Xeon).", "Together these used 5.4 vCPU-hours."]}}